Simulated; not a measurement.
{"formula": "Sr3CoNbO7", "space_group": "I4_1cd", "property": "Bader charges", "method": {"name": "r²SCAN+U (U = 2.3 eV on Co), with Bader's analysis of the density", "program": "our DFT code", "known_error": "In our tests on over 100 crystals, our DFT code's and VASP's mean charges of an element differed by 0.01 e in the median, and by about 0.3 e at most, in perchlorates, where our DFT code's match a calculation with all the electrons."}, "notes": ["Sites are numbered by element in the order of the structure's list, and are given only where an element's atoms differ by 0.05 e or more.", "A Bader charge is not an oxidation state: in a salt it's usually smaller, and in an alloy it also counts how the atoms share the space.", "Our own script averages the atoms' charges, and gives any maximum of the density on a bond between two like atoms of a non-metal or metalloid to those atoms.", "The remaining notes are on the crystal's structure and ground state.", "In our tests on oxides, the gap in r²SCAN with a U missed measured ones by 0.5 eV on average, and was about as often too wide as too narrow.", "r²SCAN+U can choose the wrong magnetic order, or give one to a crystal that really has none.", "With a U, an order of the d orbitals can distort a crystal far more than it really does."], "structure": {"cell": {"a": 5.494, "c": 42.903}, "sites": [["Sr", "8a", 0, 0, 0], ["Sr", "8a", 0, 0, 0.0822], ["Sr", "8a", 0, 0, 0.1871], ["Co", "8a", 0, 0, 0.2882], ["Nb", "8a", 0, 0, 0.3881], ["O", "8a", 0, 0, 0.2416], ["O", "8a", 0, 0, 0.3441], ["O", "8a", 0, 0, 0.4362], ["O", "16b", 0.1955, 0.1955, 0.1395], ["O", "16b", 0.2378, 0.2602, 0.5426]], "relaxed_in": "r²SCAN+U (U = 2.3 eV on Co)", "starting_structure": "a calculated one from the Materials Project"}, "values": {"mean_charges_e": {"Sr": 1.61, "Co": 1.67, "Nb": 2.85, "O": -1.33}, "charges_of_unlike_sites_e": {"O1": -1.42, "O2": -1.27, "O3": -1.42, "O4": -1.31, "O5": -1.31}, "mean_basin_volumes_Å3": {"Sr": 16.5, "Co": 7.7, "Nb": 8.8, "O": 13.7}}, "ground_state": {"method": "r²SCAN+U", "program": "our DFT code", "energy_above_hull_meV_per_atom": 32, "magnetic_order": "antiferromagnetic", "kind_of_order_is_decided_in_this_method": false}, "notes_on_the_results": {"notes": ["The remaining notes are on the crystal's structure and ground state.", "The crystal's relaxation began in space group Pm with 48 atoms in the primitive cell, and ended within 0.03 Å of the higher symmetry of space group I4_1cd."]}, "run_times": {"this_property": ["Our DFT code, r²SCAN+U single point with Bader charges (96 atoms, 49 k-points, spin-polarised): 15 min on 32 vCPUs (Intel Xeon)."]}}